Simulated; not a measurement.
{"formula": "HgS0.5Te0.5", "space_group": "P3_221", "property": "random alloy", "of": {"alloy": "HgS1-xTex", "x": 0.5}, "method": {"name": "r²SCAN+rVV10 on a special quasirandom cell of 84 atoms, at 0 K and without the entropy of mixing; the gap is HSE06's without spin–orbit coupling, self-consistent on one k-point, plus what a dense mesh adds in the end members, and with degenerate band edges averaged", "program": "The DFT code, and icet 4.0 for the arrangement", "known_error": "In our tests on 150 semiconductors to which it gave 1 to 4 eV, HSE06 missed the measured gap by 0.3 eV on average, and was up to about 1 eV too narrow in ionic ones; in 15 alloys, mostly of tetrahedral semiconductors, its bowing was 0.2 eV off on average."}, "notes": ["The gap with spin–orbit coupling is HSE06's, less the 0.02 eV that the coupling takes from the end members' gaps in r²SCAN+rVV10, in proportion.", "The distances are means over each shared site's 2 nearest atoms."], "values": {"band_gap_eV": 1.49, "band_gap_with_spin_orbit_eV": 1.47, "gap_type": "indirect", "valence_top_at": "A", "conduction_bottom_at": "Γ", "least_direct_gap_eV": 1.65, "gaps_to_the_conduction_edge_at_other_points_eV": {"M": 1.65}, "bowing_at_this_x_eV": 0.5, "end_members_gaps_in_this_structure_eV": {"HgS": 2.21, "HgTe": 0.96}, "mixing_energy_meV_per_atom": 27.2, "interaction_parameter_eV_per_shared_site": 0.217, "formation_energy_eV_per_atom": -0.17, "density_g_per_cm3": 8.4, "volume_Å3_per_atom": 27.71, "volume_above_vegards_law_percent": 2.0, "mean_nearest_neighbour_distances_Å": {"Hg–S": 2.42, "Hg–Te": 2.68}}, "structure": {"cell": {"a": 4.403, "c": 9.906}, "sites": [["Hg", "3a", 0.298, 0, "2/3"], [{"S": 0.5, "Te": 0.5}, "3b", 0.4944, 0, "1/6"]], "relaxed_in": "r²SCAN+rVV10", "starting_structure": "one between the relaxed HgS and HgTe, both begun in the structure of HgS, which is a measured one from the Crystallography Open Database"}, "ground_state": {"method": "r²SCAN+rVV10", "program": "dft", "energy_above_hull_meV_per_atom": 32}, "notes_on_the_results": {"notes": ["The bowing is of the gap from A to Γ, which is 2.27 eV in HgS and 0.96 in HgTe.", "Among measured and predicted phases the hull is of HgS (P3_221) and HgTe (F-43m), and lies 5 meV per atom below the end members in this structure, from which the mixing energy is taken.", "The structure is the supercell's average, in HgS's symmetry, and the atoms lie up to 0.28 Å from its sites. A learned potential took the relaxation's first steps, and DFT finished it.", "The formation energy is relative to solid Hg, orthorhombic S₈ and trigonal Te.", "Another structure of this formula, one from Alexandria in space group I-42d, lies 3 meV per atom above the crystal, which counts as a tie, and its volume is about 8% larger."]}, "run_times": {"this_property": ["r²SCAN+rVV10 single point, 2 runs (6 atoms): 3 s (50 k-points) and 11 s (81 k-points, spin-polarised) on 4 vCPUs.", "r²SCAN+rVV10 relaxation (6 atoms, 81 k-points, 7 steps): 7 s on 4 vCPUs (AMD EPYC 9R45).", "r²SCAN+rVV10 relaxation (6 atoms, 300 k-points, 4 steps): 8 s on 16 vCPUs (Intel Xeon).", "r²SCAN+rVV10 single point with band energies, 3 runs (6 atoms, 72 k-points): from 4 s (bands at 20 k-points) to 17 s (bands at 69 k-points) on 4 vCPUs, summing to 25 s.", "r²SCAN+rVV10+SOC single point with band energies (6 atoms, 50 k-points, bands at 10 k-points): 6 s on 4 vCPUs (AMD EPYC).", "The learned potential PET-MAD, first guess at the structure, which DFT may not use (6 atoms): 12 s on 4 vCPUs (AMD EPYC).", "r²SCAN+rVV10 single point, 4 runs (6 atoms): from 10 s (75 k-points, spin-polarised) to 15 s (112 k-points) on 4 vCPUs (AMD EPYC), summing to 46 s.", "r²SCAN+rVV10 relaxation, 2 runs (6 atoms): 16 s (75 k-points, 7 steps) and 18 s (144 k-points, 6 steps) on 4 vCPUs (AMD EPYC).", "r²SCAN+rVV10 relaxation, 2 runs: 7 s (6 atoms, 243 k-points, 2 steps) and 3.4 min (84 atoms, 2×2×2 k-mesh, 7 steps) on 16 vCPUs (AMD EPYC).", "r²SCAN+rVV10 single point with band energies, 6 runs (6 atoms): from 6 s (14 k-points, bands at 6 k-points) to 25 s (144 k-points, bands at 113 k-points) on 4 vCPUs (AMD EPYC), summing to 71 s.", "r²SCAN+rVV10 single point with band energies (84 atoms, 1 k-point, bands at 7 k-points): 56 s on 16 vCPUs (AMD EPYC).", "The learned potential PET-MAD, relaxations of the shaken end members, with the choice of their supercell (84 atoms): 64 s on 4 vCPUs (AMD EPYC).", "HSE06 single point with band energies, 4 runs (6 atoms, bands at 6 k-points): from 22 s (14 k-points) to 48 s (108 k-points) on 16 vCPUs (AMD EPYC), summing to 2.2 min.", "icet and the learned potential PET-MAD, search for a special quasirandom structure, and its relaxation to start DFT from (84 atoms): 69 s on 4 vCPUs (AMD EPYC).", "r²SCAN+rVV10+SOC single point with band energies, 2 runs (6 atoms, 14 k-points, bands at 6 k-points): 12 to 19 s each on 4 vCPUs (AMD EPYC).", "HSE06 single point with unfolded bands (84 atoms, 1 k-point, bands at 4 k-points): 31 min on 32 vCPUs (AMD EPYC).", "Together these used 19 vCPU-hours.", "Of these, the runs added for a random alloy's supercell (methods run: r²SCAN+rVV10, a learned potential, HSE06, r²SCAN+rVV10+SOC) used 19 vCPU-hours.", "A calculation may also rest on runs that weren't added for it.", "Its runs, timed or not, include those on its pure end members."]}}